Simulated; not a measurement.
{"pair": "Se–Re", "atomic_numbers": [34, 75], "series": ["Short-range repulsion between Se and another atom", "Short-range repulsion between Re and another atom"], "about": "The energy of two neutral atoms as they're pushed together, over that of the separate atoms in the same method. It sets how an ion scatters and slows in plasma etching, sputtering and implantation. Each value is that of the lowest electronic state found with the nuclei at rest. A real collision can be too fast to stay in that state, and can eject electrons, and in a solid the neighbours change the last few eV.", "method": "All-electron calculations in PySCF, spin-unrestricted, with scalar relativity (spin-free X2C), Gaussian nuclei, density fitting and no spin–orbit coupling. The basis is Dyall's uncontracted all-electron triple-zeta one, to which we added even-tempered diffuse functions, and d and f functions in its gaps. It has no counterpoise correction. Of the functionals, r²SCAN is the main one, and only ωB97M-V has a term for dispersion.", "search": "At each distance r²SCAN searched the spins and the numbers of filled σ, π, δ and φ orbitals, in the like double-zeta basis, with real orbitals and the symmetry C2v. It moved one electron at a time, tried the neighbouring distances' configurations and orbitals, and tried opposite spins on the two atoms. The other methods ranked up to twelve of its configurations within 2 eV of its lowest, in that basis. Its own lowest few and each of theirs were then run in the triple-zeta basis, where each method gives its lowest. They all start from r²SCAN's orbitals, so they can miss a state that it puts higher or lacks, as where Hartree–Fock would part the two spins further, or slide into another of the same symmetry. No solution's stability was tested, so one may be a saddle point, and too high. For each free atom, up to eight within 2 eV were run in every method. A d-block atom was also run from every high-spin filling of its s and d orbitals, and of their hybrids. Under about 100 eV, Hartree–Fock then made a like search of its own for the pair, and gives the lower of its two results. MP2 and CCSD(T) weren't run on that search's states.", "correlated_methods": "CCSD(T) is unrestricted MP2 in the triple-zeta basis, plus the difference between CCSD(T) and MP2 in the double-zeta one, without its highest empty orbitals. For the pair it's the lowest over the configurations that are lowest in r²SCAN, ωB97M-V or MP2. A run with an amplitude over 0.6 has broken down, and isn't counted, for the pair or for an atom. CCSD(T) also needs the same Hartree–Fock determinant in both bases. So under 100 eV it isn't given where a jump in the difference between their MP2 correlation energies suggests otherwise, as at about 0.2% of points. MP2 and CCSD(T) correlate the outer 13 of the 109 electrons, and are given only at distances where a gap still lies between those and the rest. In MP2 tests of four heavy pairs that freeze shallow shells, that raised the repulsion by up to 4% at 20 to 110 eV, and by up to 16% at a few eV.", "formulas": "ZBL, Kr–C and Molière aren't calculations of this pair. They're the general screened Coulomb formulas that simulators of sputtering and implantation use, with the last two on Firsov's screening length, as in SDTrimSP's manual (Mutzke et al., report IPP 2019-02).", "numerical_checks": "A sample of 89 pairs was searched again, about twice as widely. Atoms with open d shells are the hardest to search, and there is one such atom in 39 of those pairs, and two in 14. Of the sample's 1845 distances, the second search was over 0.05 eV lower at 5 (at worst by 0.08 eV, for Mg–La at 2.2 Å, or 4% of its energy of 2.11 eV), and the first at 4 (at worst by 0.12 eV, for Br–Zr at 2 Å, or 7.1% of its energy of -1.67 eV). At 24 test geometries of 12 pairs, a much finer grid, exact integrals on the same density, and dropping fewer nearly dependent functions each moved r²SCAN's repulsion by at most 0.004 eV, and at most 0.7%.", "lab_check": "This sort of pair hasn't been checked against measurements, which we have only for pairs of noble gases. Pairs of noble gases missed our check against 26 curves of 14 pairs, which were fitted to the scattering of fast beams between 1954 and 1974, and mostly come from one review (Leonas, Sov. Phys. Usp. 15, 266 (1973)). At the middles of those curves, from 0.4 to 78 eV, r²SCAN's closest approach is off by a mean 5.4% (the mark was 5%, the signed mean is +3.7% and the worst 13%), CCSD(T)'s by 5.4% and the ZBL formula's by 9.7%. In its changes between pairs, of a mean 0.61 Å, r²SCAN is off by 21% (the mark was a third), with the right sign in 219 of the 222 over 0.1 Å.", "doubts": ["All the methods lack spin–orbit coupling, which is strong in Re. In rough tests of six pairs with W, Pt, Pb or Bi (smeared r²SCAN without spin, in the double-zeta basis), it raised the repulsion by 8 to 48% at 2 to 5 eV, and moved it by up to 5% near 35 eV, and by at most 0.6% over 200 eV. So the last few eV are probably too low, and the free atom's spin needn't be the real one's."], "free_atoms_in_r²SCAN": {"Se": {"spin": 2, "highest_filled_level_eV": -5.98}, "Re": {"spin": 5, "highest_filled_level_eV": -4.91}}, "energies_eV": [{"distance_Å": 0.35, "r²SCAN": 8728.1, "LDA": 8708.6, "PBE0": 8722.8, "ωB97M-V": 8727.6, "Hartree–Fock": 8730.8, "ZBL": 9670.1, "Kr–C": 8776.9, "Molière": 9970.6}, {"distance_Å": 0.4, "r²SCAN": 5957.7, "LDA": 5942.2, "PBE0": 5954.4, "ωB97M-V": 5958.5, "Hartree–Fock": 5961.7, "ZBL": 6662.7, "Kr–C": 5995.8, "Molière": 7124.3}, {"distance_Å": 0.45, "r²SCAN": 4200.1, "LDA": 4187.4, "PBE0": 4197.8, "ωB97M-V": 4201.3, "Hartree–Fock": 4205.4, "ZBL": 4720.4, "Kr–C": 4206.5, "Molière": 5198.8}, {"distance_Å": 0.5, "r²SCAN": 3012.4, "LDA": 3001.2, "PBE0": 3010.8, "ωB97M-V": 3013.8, "Hartree–Fock": 3019.4, "ZBL": 3420.8, "Kr–C": 3017.0, "Molière": 3852.7}, {"distance_Å": 0.6, "r²SCAN": 1573.7, "LDA": 1566.0, "PBE0": 1573.0, "ωB97M-V": 1574.9, "Hartree–Fock": 1578.2, "MP2": 1574.0, "CCSD(T)": 1574.9, "ZBL": 1893.4, "Kr–C": 1635.7, "Molière": 2186.5}, {"distance_Å": 0.7, "r²SCAN": 873.8, "LDA": 867.8, "PBE0": 873.5, "ωB97M-V": 874.9, "Hartree–Fock": 878.0, "MP2": 873.7, "CCSD(T)": 874.7, "ZBL": 1104.7, "Kr–C": 935.2, "Molière": 1279.4}, {"distance_Å": 0.8, "r²SCAN": 516.7, "LDA": 511.7, "PBE0": 516.8, "ωB97M-V": 517.9, "Hartree–Fock": 521.8, "MP2": 517.5, "CCSD(T)": 518.4, "ZBL": 670.4, "Kr–C": 555.6, "Molière": 764.8}, {"distance_Å": 0.9, "r²SCAN": 317.5, "LDA": 313.0, "PBE0": 317.7, "ωB97M-V": 318.6, "Hartree–Fock": 323.4, "MP2": 318.9, "CCSD(T)": 319.9, "ZBL": 419.6, "Kr–C": 339.3, "Molière": 464.6}, {"distance_Å": 1.0, "r²SCAN": 198.8, "LDA": 194.8, "PBE0": 199.2, "ωB97M-V": 200.0, "Hartree–Fock": 205.2, "MP2": 200.4, "CCSD(T)": 201.4, "ZBL": 269.6, "Kr–C": 211.5, "Molière": 285.8}, {"distance_Å": 1.1, "r²SCAN": 125.4, "LDA": 121.8, "PBE0": 125.9, "ωB97M-V": 126.8, "Hartree–Fock": 132.5, "MP2": 126.8, "CCSD(T)": 127.9, "ZBL": 177.2, "Kr–C": 133.9, "Molière": 177.5}, {"distance_Å": 1.2, "r²SCAN": 79.57, "LDA": 76.38, "PBE0": 80.03, "ωB97M-V": 80.84, "Hartree–Fock": 86.37, "MP2": 80.45, "CCSD(T)": 81.61, "ZBL": 118.9, "Kr–C": 85.74, "Molière": 111.2}, {"distance_Å": 1.3, "r²SCAN": 49.85, "LDA": 47.03, "PBE0": 50.27, "ωB97M-V": 50.94, "Hartree–Fock": 56.13, "MP2": 50.83, "CCSD(T)": 51.76, "ZBL": 81.22, "Kr–C": 55.41, "Molière": 70.17}, {"distance_Å": 1.4, "r²SCAN": 30.13, "LDA": 27.57, "PBE0": 30.51, "ωB97M-V": 31.13, "Hartree–Fock": 36.09, "MP2": 30.85, "CCSD(T)": 31.75, "ZBL": 56.44, "Kr–C": 36.07, "Molière": 44.53}, {"distance_Å": 1.5, "r²SCAN": 17.38, "LDA": 15.04, "PBE0": 17.75, "ωB97M-V": 18.32, "Hartree–Fock": 23.1, "MP2": 17.93, "CCSD(T)": 18.78, "ZBL": 39.82, "Kr–C": 23.63, "Molière": 28.41}, {"distance_Å": 1.6, "r²SCAN": 9.158, "LDA": 7.0, "PBE0": 9.532, "ωB97M-V": 10.05, "Hartree–Fock": 14.26, "MP2": 9.6, "CCSD(T)": 10.37, "ZBL": 28.49, "Kr–C": 15.55, "Molière": 18.2}, {"distance_Å": 1.8, "r²SCAN": 0.696, "LDA": -1.132, "PBE0": 0.988, "ωB97M-V": 1.409, "Hartree–Fock": 4.373, "MP2": 1.115, "CCSD(T)": 1.67, "ZBL": 15.11, "Kr–C": 6.82, "Molière": 7.557}, {"distance_Å": 2.0, "r²SCAN": -2.784, "LDA": -4.042, "PBE0": -2.361, "ωB97M-V": -1.808, "Hartree–Fock": 0.313, "MP2": -1.941, "CCSD(T)": -1.676, "ZBL": 8.336, "Kr–C": 3.031, "Molière": 3.177}, {"distance_Å": 2.2, "r²SCAN": -3.806, "LDA": -4.55, "PBE0": -3.384, "ωB97M-V": -2.634, "Hartree–Fock": -1.023, "MP2": -2.84, "CCSD(T)": -2.774, "ZBL": 4.737, "Kr–C": 1.361, "Molière": 1.349}], "closest_approach": {"about": "The turning point of a head-on collision with that energy in the centre-of-mass frame, by interpolating each method's energies.", "values": [{"energy_eV": 1, "distance_Å": {"r²SCAN": 1.788, "LDA": 1.725, "PBE0": 1.8, "ωB97M-V": 1.817, "Hartree–Fock": 1.947, "MP2": 1.805, "CCSD(T)": 1.828, "ZBL": 2.789, "Kr–C": 2.277, "Molière": 2.27}, "formulas'_errors_in_%_of_r²SCAN's_distance": {"ZBL": 56.0, "Kr–C": 27.3, "Molière": 27.0}, "of_the_methods_but_Hartree–Fock": {"spread_in_%_of_r²SCAN's_distance": 5.8, "against_ZBL": "all stop the atoms closer together"}}, {"energy_eV": 3, "distance_Å": {"r²SCAN": 1.725, "LDA": 1.675, "PBE0": 1.733, "ωB97M-V": 1.745, "Hartree–Fock": 1.848, "MP2": 1.734, "CCSD(T)": 1.754, "ZBL": 2.368, "Kr–C": 2.003, "Molière": 2.013}, "formulas'_errors_in_%_of_r²SCAN's_distance": {"ZBL": 37.3, "Kr–C": 16.1, "Molière": 16.7}, "of_the_methods_but_Hartree–Fock": {"spread_in_%_of_r²SCAN's_distance": 4.6, "against_ZBL": "all stop the atoms closer together"}}, {"energy_eV": 10, "distance_Å": {"r²SCAN": 1.587, "LDA": 1.557, "PBE0": 1.593, "ωB97M-V": 1.601, "Hartree–Fock": 1.666, "MP2": 1.594, "CCSD(T)": 1.606, "ZBL": 1.938, "Kr–C": 1.707, "Molière": 1.736}, "formulas'_errors_in_%_of_r²SCAN's_distance": {"ZBL": 22.1, "Kr–C": 7.5, "Molière": 9.4}, "of_the_methods_but_Hartree–Fock": {"spread_in_%_of_r²SCAN's_distance": 3.1, "against_ZBL": "all stop the atoms closer together"}}, {"energy_eV": 30, "distance_Å": {"r²SCAN": 1.401, "LDA": 1.385, "PBE0": 1.403, "ωB97M-V": 1.407, "Hartree–Fock": 1.442, "MP2": 1.405, "CCSD(T)": 1.411, "ZBL": 1.584, "Kr–C": 1.443, "Molière": 1.488}, "formulas'_errors_in_%_of_r²SCAN's_distance": {"ZBL": 13.1, "Kr–C": 3.0, "Molière": 6.2}, "of_the_methods_but_Hartree–Fock": {"spread_in_%_of_r²SCAN's_distance": 1.9, "against_ZBL": "all stop the atoms closer together"}}, {"energy_eV": 100, "distance_Å": {"r²SCAN": 1.15, "LDA": 1.142, "PBE0": 1.151, "ωB97M-V": 1.153, "Hartree–Fock": 1.166, "MP2": 1.152, "CCSD(T)": 1.155, "ZBL": 1.245, "Kr–C": 1.165, "Molière": 1.223}, "formulas'_errors_in_%_of_r²SCAN's_distance": {"ZBL": 8.3, "Kr–C": 1.3, "Molière": 6.4}, "of_the_methods_but_Hartree–Fock": {"spread_in_%_of_r²SCAN's_distance": 1.1, "against_ZBL": "all stop the atoms closer together"}}, {"energy_eV": 300, "distance_Å": {"r²SCAN": 0.912, "LDA": 0.909, "PBE0": 0.912, "ωB97M-V": 0.913, "Hartree–Fock": 0.916, "MP2": 0.913, "CCSD(T)": 0.914, "ZBL": 0.975, "Kr–C": 0.926, "Molière": 0.99}, "formulas'_errors_in_%_of_r²SCAN's_distance": {"ZBL": 7.0, "Kr–C": 1.5, "Molière": 8.5}, "of_the_methods_but_Hartree–Fock": {"spread_in_%_of_r²SCAN's_distance": 0.5, "against_ZBL": "all stop the atoms closer together"}}, {"energy_eV": 1000, "distance_Å": {"r²SCAN": 0.676, "LDA": 0.675, "PBE0": 0.676, "ωB97M-V": 0.676, "Hartree–Fock": 0.677, "MP2": 0.676, "CCSD(T)": 0.676, "ZBL": 0.719, "Kr–C": 0.688, "Molière": 0.747}, "formulas'_errors_in_%_of_r²SCAN's_distance": {"ZBL": 6.4, "Kr–C": 1.7, "Molière": 10.6}, "of_the_methods_but_Hartree–Fock": {"spread_in_%_of_r²SCAN's_distance": 0.2, "against_ZBL": "all stop the atoms closer together"}}, {"energy_eV": 3000, "distance_Å": {"r²SCAN": 0.501, "LDA": 0.5, "PBE0": 0.501, "ωB97M-V": 0.501, "Hartree–Fock": 0.501, "ZBL": 0.521, "Kr–C": 0.501, "Molière": 0.543}, "formulas'_errors_in_%_of_r²SCAN's_distance": {"ZBL": 4.1, "Kr–C": 0.1, "Molière": 8.5}, "of_the_methods_but_Hartree–Fock": {"spread_in_%_of_r²SCAN's_distance": 0.1, "against_ZBL": "all stop the atoms closer together"}}]}, "momentum_transfer_cross_section": {"about": "The classical scattering integral of 1 − cos θ over the impact area, at that energy in the centre-of-mass frame, by our own quadrature. A calculated curve counts only where it's positive, so the pair's attraction is left out. The nuclear stopping is the energy that the moving atom loses to one at rest, integrated over the impact area, and so is that area times half its loss in a head-on collision. It's for the elements' mean masses, and leaves out electronic stopping.", "values": [{"energy_eV": 100, "area_Å²": {"r²SCAN": 4.77, "LDA": 4.7, "PBE0": 4.77, "ωB97M-V": 4.79, "Hartree–Fock": 4.92, "MP2": 4.79, "CCSD(T)": 4.81, "ZBL": 5.61, "Kr–C": 4.85, "Molière": 5.28}, "formulas'_errors_in_%_of_r²SCAN's_area": {"ZBL": 17.8, "Kr–C": 1.9, "Molière": 10.7}, "nuclear_stopping": {"Se on Re": {"energy_in_the_laboratory_eV": 142, "eV_Å²": {"r²SCAN": 284.0, "ZBL": 334.0}}, "Re on Se": {"energy_in_the_laboratory_eV": 336, "eV_Å²": {"r²SCAN": 669.0, "ZBL": 789.0}}}}, {"energy_eV": 300, "area_Å²": {"r²SCAN": 3.09, "LDA": 3.07, "PBE0": 3.09, "ωB97M-V": 3.1, "Hartree–Fock": 3.13, "MP2": 3.1, "CCSD(T)": 3.11, "ZBL": 3.51, "Kr–C": 3.15, "Molière": 3.55}, "formulas'_errors_in_%_of_r²SCAN's_area": {"ZBL": 13.7, "Kr–C": 1.9, "Molière": 14.8}, "nuclear_stopping": {"Se on Re": {"energy_in_the_laboratory_eV": 427, "eV_Å²": {"r²SCAN": 552.0, "ZBL": 628.0}}, "Re on Se": {"energy_in_the_laboratory_eV": 1007, "eV_Å²": {"r²SCAN": 1300.0, "ZBL": 1480.0}}}}, {"energy_eV": 1000, "area_Å²": {"r²SCAN": 1.74, "LDA": 1.74, "PBE0": 1.74, "ωB97M-V": 1.74, "Hartree–Fock": 1.75, "MP2": 1.74, "CCSD(T)": 1.74, "ZBL": 1.97, "Kr–C": 1.8, "Molière": 2.11}, "formulas'_errors_in_%_of_r²SCAN's_area": {"ZBL": 13.3, "Kr–C": 3.3, "Molière": 20.9}, "nuclear_stopping": {"Se on Re": {"energy_in_the_laboratory_eV": 1424, "eV_Å²": {"r²SCAN": 1040.0, "ZBL": 1180.0}}, "Re on Se": {"energy_in_the_laboratory_eV": 3358, "eV_Å²": {"r²SCAN": 2450.0, "ZBL": 2770.0}}}}, {"energy_eV": 3000, "area_Å²": {"r²SCAN": 0.975, "LDA": 0.972, "PBE0": 0.974, "ωB97M-V": 0.975, "Hartree–Fock": 0.975, "ZBL": 1.08, "Kr–C": 0.991, "Molière": 1.18}, "formulas'_errors_in_%_of_r²SCAN's_area": {"ZBL": 10.5, "Kr–C": 1.7, "Molière": 20.6}, "nuclear_stopping": {"Se on Re": {"energy_in_the_laboratory_eV": 4272, "eV_Å²": {"r²SCAN": 1740.0, "ZBL": 1920.0}}, "Re on Se": {"energy_in_the_laboratory_eV": 10074, "eV_Å²": {"r²SCAN": 4110.0, "ZBL": 4540.0}}}}]}, "electronic_states": {"about": "In r²SCAN. The screening is the energy as a share of the bare nuclei's repulsion. The spin is the excess of electrons with one spin over those with the other, or 2S. Where S² is well over S(S + 1), the determinant mixes several spin states, and its spin needn't be the true ground state's. Other methods' spins are given where their lowest configuration's differs. A dipole is positive if the second atom's end is. The next configuration's energy is over the lowest's, and is given only where one that was run lies within 1 eV. It has to differ in its numbers of σ, π, δ or φ electrons, or of doubly filled orbitals.", "values": [{"distance_Å": 0.35, "screening": 0.0832, "electrons": "40 σ, 45 π, 20 δ, 4 φ", "spin": 1, "S²": 0.76, "highest_filled_level_eV": -2.92, "dipole_D": 0.32, "spin_in_other_methods": {"Hartree–Fock": 3}, "next_configuration_eV": 0.61, "starts_tried": 13}, {"distance_Å": 0.4, "screening": 0.0649, "electrons": "39 σ, 46 π, 20 δ, 4 φ", "spin": 3, "S²": 3.75, "highest_filled_level_eV": -3.67, "dipole_D": -0.86, "spin_in_other_methods": {"LDA": 1}, "next_configuration_eV": 0.35, "starts_tried": 12}, {"distance_Å": 0.45, "screening": 0.0515, "electrons": "39 σ, 46 π, 20 δ, 4 φ", "spin": 3, "S²": 3.75, "highest_filled_level_eV": -4.05, "dipole_D": -0.86, "starts_tried": 12}, {"distance_Å": 0.5, "screening": 0.041, "electrons": "40 σ, 45 π, 20 δ, 4 φ", "spin": 1, "S²": 0.77, "highest_filled_level_eV": -3.48, "dipole_D": -3.59, "spin_in_other_methods": {"Hartree–Fock": 3}, "next_configuration_eV": 0.41, "starts_tried": 11}, {"distance_Å": 0.6, "screening": 0.0257, "electrons": "40 σ, 45 π, 20 δ, 4 φ", "spin": 1, "S²": 0.76, "highest_filled_level_eV": -3.11, "dipole_D": -3.85, "starts_tried": 10}, {"distance_Å": 0.7, "screening": 0.0167, "electrons": "40 σ, 45 π, 20 δ, 4 φ", "spin": 1, "S²": 0.76, "highest_filled_level_eV": -3.25, "dipole_D": -3.31, "starts_tried": 10}, {"distance_Å": 0.8, "screening": 0.0113, "electrons": "40 σ, 45 π, 20 δ, 4 φ", "spin": 1, "S²": 0.76, "highest_filled_level_eV": -3.44, "dipole_D": -2.8, "spin_in_other_methods": {"Hartree–Fock": 3}, "starts_tried": 10}, {"distance_Å": 0.9, "screening": 0.00778, "electrons": "40 σ, 45 π, 20 δ, 4 φ", "spin": 1, "S²": 0.76, "highest_filled_level_eV": -3.6, "dipole_D": -2.18, "spin_in_other_methods": {"Hartree–Fock": 3}, "next_configuration_eV": 0.98, "starts_tried": 10}, {"distance_Å": 1.0, "screening": 0.00541, "electrons": "40 σ, 45 π, 20 δ, 4 φ", "spin": 1, "S²": 0.76, "highest_filled_level_eV": -3.63, "dipole_D": -1.47, "spin_in_other_methods": {"Hartree–Fock": 3}, "next_configuration_eV": 0.77, "starts_tried": 13}, {"distance_Å": 1.1, "screening": 0.00376, "electrons": "41 σ, 44 π, 20 δ, 4 φ", "spin": 1, "S²": 0.75, "highest_filled_level_eV": -4.06, "dipole_D": -2.57, "next_configuration_eV": 0.9, "starts_tried": 17}, {"distance_Å": 1.2, "screening": 0.0026, "electrons": "41 σ, 44 π, 20 δ, 4 φ", "spin": 1, "S²": 0.75, "highest_filled_level_eV": -4.83, "dipole_D": -1.81, "starts_tried": 32}, {"distance_Å": 1.3, "screening": 0.00177, "electrons": "42 σ, 44 π, 19 δ, 4 φ", "spin": 1, "S²": 0.75, "highest_filled_level_eV": -4.96, "dipole_D": -0.97, "next_configuration_eV": 0.79, "starts_tried": 35}, {"distance_Å": 1.4, "screening": 0.00115, "electrons": "42 σ, 44 π, 19 δ, 4 φ", "spin": 1, "S²": 0.76, "highest_filled_level_eV": -4.6, "dipole_D": -0.47, "starts_tried": 35}, {"distance_Å": 1.5, "screening": 0.00071, "electrons": "42 σ, 44 π, 19 δ, 4 φ", "spin": 1, "S²": 0.76, "highest_filled_level_eV": -4.28, "dipole_D": -0.14, "next_configuration_eV": 0.84, "starts_tried": 32}, {"distance_Å": 1.6, "screening": 0.000399, "electrons": "42 σ, 44 π, 19 δ, 4 φ", "spin": 1, "S²": 0.76, "highest_filled_level_eV": -4.13, "dipole_D": 0.09, "spin_in_other_methods": {"Hartree–Fock": 5}, "next_configuration_eV": 0.52, "starts_tried": 32}, {"distance_Å": 1.8, "screening": 3.41e-05, "electrons": "42 σ, 45 π, 18 δ, 4 φ", "spin": 3, "S²": 3.78, "highest_filled_level_eV": -4.42, "dipole_D": 0.97, "spin_in_other_methods": {"LDA": 1, "Hartree–Fock": 5, "MP2": 1, "CCSD(T)": 1}, "next_configuration_eV": 0.05, "starts_tried": 41}, {"distance_Å": 2.0, "screening": -0.000152, "electrons": "41 σ, 46 π, 18 δ, 4 φ", "spin": 5, "S²": 8.77, "highest_filled_level_eV": -4.73, "dipole_D": 2.51, "spin_in_other_methods": {"LDA": 3, "ωB97M-V": 3, "CCSD(T)": 3}, "next_configuration_eV": 0.24, "starts_tried": 37}, {"distance_Å": 2.2, "screening": -0.000228, "electrons": "41 σ, 46 π, 18 δ, 4 φ", "spin": 5, "S²": 8.79, "highest_filled_level_eV": -5.01, "dipole_D": 3.37, "spin_in_other_methods": {"LDA": 3}, "next_configuration_eV": 0.59, "starts_tried": 39}]}, "convergence_with_the_basis": [{"distance_Å": 0.5, "r²SCAN_eV": {"double_zeta": 3038.7, "triple_zeta": 3012.4, "quadruple_zeta": 3007.8}, "triple_over_quadruple_in_%": 0.2}, {"distance_Å": 0.9, "r²SCAN_eV": {"double_zeta": 321.0, "triple_zeta": 317.5, "quadruple_zeta": 315.5}, "triple_over_quadruple_in_%": 0.6}, {"distance_Å": 1.4, "r²SCAN_eV": {"double_zeta": 30.53, "triple_zeta": 30.13, "quadruple_zeta": 29.89}, "triple_over_quadruple_in_%": 0.8}, {"distance_Å": 1.6, "r²SCAN_eV": {"double_zeta": 9.422, "triple_zeta": 9.158, "quadruple_zeta": 9.06}, "triple_over_quadruple_in_%": 1.1}], "against_VASP": {"about": "How close VASP's PAW files can come. These are other runs than those above: r²SCAN without spin and with Fermi smearing of 0.3 eV, for the pair and its atoms, so that both codes treat spin and occupations alike. The values are free energies. VASP had its PBE-made files, a cubic box of 11 Å and the stated cutoff. Its error is against PySCF with all electrons, and includes those of its frozen cores, its overlapping spheres, its cutoff and its box, and that of PySCF's basis. The box's reached 3.5% in tests with Cs, at 3 eV. VASP's error is given as a percentage only where the all-electron repulsion is over 3 eV. A null is a run that didn't converge or finish, as VASP's may not where its spheres overlap far.", "values": [{"distance_Å": 1.1, "all_electrons_eV": 122.4, "VASP_eV": {"Se and Re at 400 eV": 72.37, "Se and Re_pv at 400 eV": 84.92, "Se_sv_GW and Re_sv_GW at 900 eV": 134.9}, "error_in_%": {"Se and Re at 400 eV": -40.9, "Se and Re_pv at 400 eV": -30.6, "Se_sv_GW and Re_sv_GW at 900 eV": 10.3}}, {"distance_Å": 1.2, "all_electrons_eV": 76.4, "VASP_eV": {"Se and Re at 400 eV": 52.04, "Se and Re_pv at 400 eV": 57.9, "Se_sv_GW and Re_sv_GW at 900 eV": 80.57}, "error_in_%": {"Se and Re at 400 eV": -31.9, "Se and Re_pv at 400 eV": -24.2, "Se_sv_GW and Re_sv_GW at 900 eV": 5.5}}, {"distance_Å": 1.3, "all_electrons_eV": 46.55, "VASP_eV": {"Se and Re at 400 eV": 36.05, "Se and Re_pv at 400 eV": 38.54, "Se_sv_GW and Re_sv_GW at 900 eV": 47.9}, "error_in_%": {"Se and Re at 400 eV": -22.6, "Se and Re_pv at 400 eV": -17.2, "Se_sv_GW and Re_sv_GW at 900 eV": 2.9}}, {"distance_Å": 1.4, "all_electrons_eV": 26.92, "VASP_eV": {"Se and Re at 400 eV": 23.08, "Se and Re_pv at 400 eV": 24.06, "Se_sv_GW and Re_sv_GW at 900 eV": 27.4}, "error_in_%": {"Se and Re at 400 eV": -14.3, "Se and Re_pv at 400 eV": -10.6, "Se_sv_GW and Re_sv_GW at 900 eV": 1.8}}, {"distance_Å": 1.5, "all_electrons_eV": 14.19, "VASP_eV": {"Se and Re at 400 eV": 13.04, "Se and Re_pv at 400 eV": 13.46, "Se_sv_GW and Re_sv_GW at 900 eV": 14.36}, "error_in_%": {"Se and Re at 400 eV": -8.1, "Se and Re_pv at 400 eV": -5.1, "Se_sv_GW and Re_sv_GW at 900 eV": 1.2}}, {"distance_Å": 1.6, "all_electrons_eV": 5.966, "VASP_eV": {"Se and Re at 400 eV": 5.741, "Se and Re_pv at 400 eV": 5.973, "Se_sv_GW and Re_sv_GW at 900 eV": 6.016}, "error_in_%": {"Se and Re at 400 eV": -3.8, "Se and Re_pv at 400 eV": 0.1, "Se_sv_GW and Re_sv_GW at 900 eV": 0.8}}, {"distance_Å": 1.8, "all_electrons_eV": -2.501, "VASP_eV": {"Se and Re at 400 eV": -2.448, "Se and Re_pv at 400 eV": -2.356, "Se_sv_GW and Re_sv_GW at 900 eV": -2.51}}, {"distance_Å": 2.0, "all_electrons_eV": -5.393, "VASP_eV": {"Se and Re at 400 eV": -5.364, "Se and Re_pv at 400 eV": -5.344, "Se_sv_GW and Re_sv_GW at 900 eV": -5.402}}, {"distance_Å": 2.2, "all_electrons_eV": -5.822, "VASP_eV": {"Se and Re at 400 eV": -5.798, "Se and Re_pv at 400 eV": -5.799, "Se_sv_GW and Re_sv_GW at 900 eV": -5.825}}, {"distance_Å": 2.4, "all_electrons_eV": -5.237, "VASP_eV": {"Se and Re at 400 eV": -5.209, "Se and Re_pv at 400 eV": -5.214, "Se_sv_GW and Re_sv_GW at 900 eV": -5.232}}]}, "run_times": ["a free atom's levels in PySCF, in r²SCAN and then Hartree–Fock, to choose its frozen core, 2 runs (1 atoms): 7 to 19 s each on 16 vCPUs (AMD EPYC).", "all-electron runs of a free atom in PySCF: a search of its configurations in r²SCAN, and then LDA, PBE0, ωB97M-V, Hartree–Fock, MP2 and CCSD(T), 2 runs (1 atoms): 16 to 161 s each on 16 vCPUs (AMD EPYC).", "all-electron runs of the pair at each distance in PySCF: a search of its configurations in r²SCAN, and then LDA, PBE0, ωB97M-V, Hartree–Fock, MP2 and CCSD(T) (2 atoms): 5,549 s on 32 vCPUs (AMD EPYC).", "a search of the pair's configurations, in all-electron Hartree–Fock in PySCF (2 atoms): 3,052 s on 32 vCPUs (AMD EPYC).", "all-electron runs of a free atom in PySCF, from each high-spin filling of its s and d orbitals: r²SCAN, LDA, PBE0, ωB97M-V, Hartree–Fock, MP2 and CCSD(T) (1 atoms): 150 s on 16 vCPUs (AMD EPYC).", "all-electron r²SCAN single points without spin in PySCF, of the pair and its atoms (2 atoms): 284 s on 16 vCPUs (AMD EPYC)."]}